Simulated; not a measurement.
{"formula": "SrSiO3", "space_group": "C2/c", "property": "point defect", "of": {"defect": "Li on Sr's site", "site": ["Sr", "8f", 0.0869, 0.2404, 0.4991]}, "method": {"name": "HSE06 supercell at one k-point, with the atoms held where r²SCAN left them after a search in PBEsol, and corrected for its size", "program": "VASP 6.6.1, with our DFT code for the band gap and the permittivities, and pydefect 0.10.1 for the correction", "known_error": "Only two deep acceptors' levels were checked, which were 0.06 and 0.13 eV deeper than measured; it binds localised holes less deeply than our study in r²SCAN, by up to 2 eV in the widest gaps."}, "notes": ["The remaining notes are on the crystal's structure and ground state.", "The gap in r²SCAN is typically 20 to 30% too narrow, by our tests."], "caution": "Some of these results are doubtful; see the notes after them.", "structure": {"cell": {"a": 12.346, "b": 7.152, "c": 10.892, "beta": 111.61}, "sites": [["Sr", "4c", 0.25, 0.25, 0], ["Sr", "8f", 0.0869, 0.2404, 0.4991], ["Si", "4e", 0, 0.8316, 0.25], ["Si", "8f", 0.1239, 0.4579, 0.2463], ["O", "4e", 0, 0.3686, 0.25], ["O", "8f", 0.0472, 0.0654, 0.8892], ["O", "8f", 0.1067, 0.3105, 0.7482], ["O", "8f", 0.127, 0.4079, 0.105], ["O", "8f", 0.2224, 0.4059, 0.3846]], "relaxed_in": "r²SCAN", "starting_structure": "a measured one from the Crystallography Open Database"}, "values": {"host_band_gap_eV": 6.42, "stable_charges": [0, -1], "further_charges_may_be_stable": true, "transition_levels": [{"charges": "0/-1", "above_valence_band_eV": 0.9, "below_conduction_band_eV": 5.52}]}, "ground_state": {"method": "r²SCAN", "program": "our DFT code", "energy_above_hull_meV_per_atom": 0, "magnetic_order": "none"}, "notes_on_the_results": {"notes": ["Charges from +1 to −1 were calculated, in a supercell of 90 atoms whose images lie 10.9 Å apart. There, at one mean-value k-point, away from Γ, VASP relaxed seven defect structures with PBEsol, and then, with r²SCAN, the best at each charge that the defect held. A relaxation stops, often at its first step in the second functional, once it is predicted to gain under 4 meV more in the first or 8 meV in the second, and that gain is counted. One that runs out of steps may have up to 50 meV left. The size correction (after Kumagai and Oba) uses a static permittivity of 6.4 to 7.6 by axis. Of two sites it is on the one that is lowest at a charge of −1, by 0.12 eV in PBEsol. Its other charges were started only there, and on another site its levels may differ.", "VASP then ran HSE06 on two of the defect's structures and on the perfect cell, with the atoms held. Those are the states that were stable in r²SCAN or might become so, and the hybrid hasn't tested any other charge. The valence-band top is the perfect cell's highest level, moved by r²SCAN's step from its k-point to the true top, and the gap of 6.4 eV is HSE06's by our DFT code.", "As the Fermi level rises through the gap, the defect's charge goes from 0 to −1. (0/−1) lies 0.90 eV above the valence-band top and 5.52 eV below the conduction-band bottom. No positive state was found to be stable in the gap (but no starting structure put a second hole into the first one's distortion).", "Counting from the valence-band top, the study from r²SCAN's energies, in the same gap, has (0/−1) at 1.91 eV. That study's energy at a charge of 0 isn't plain r²SCAN's, whose self-interaction tends to spread a carrier. The trapped hole's energy is taken from its orbital, as calculated in the same structure without that carrier.", "At a charge of −1, it has 3 O at 1.92 to 2.77 Å, where Sr had 8 O at 2.45 to 2.74 Å (of which 5 O are now 2.88 to 3.61 Å away), and lies 0.8 Å off the site. At a charge of 0, with one unpaired electron and 74% of the atoms' spin on one O, it has 4 O at 1.92 to 2.66 Å, where Sr had 8 O at 2.45 to 2.74 Å (of which 4 O are now 3.36 to 3.71 Å away), and lies 1.0 Å off the site.", "With self-interaction taken out, the study in r²SCAN traps a hole 1.91 eV from the valence-band top, at a charge of 0. Methods can differ by half an eV or more on such a carrier, even on one structure.", "Places off the site weren't searched at a charge of −1, and so small an ion may lie lower at one. Only the nearest neighbours are listed, so longer bonds may be left out.", "HSE06 often makes so wide a gap too narrow, by a few tenths of an eV or, in the widest, by over 2 eV, so levels may lie further from one edge or both than is given, and one just inside the true gap may be missed."]}, "run_times": {"this_property": ["Our DFT code, r²SCAN single point (30 atoms, 24 k-points): 13 s on 4 vCPUs (AMD EPYC).", "Our DFT code, HSE06 single point with band energies (30 atoms, 15 k-points, bands at 1 k-point): 87 s on 16 vCPUs (AMD EPYC).", "Our DFT code, r²SCAN single point with band energies (30 atoms, 48 k-points, bands at 4 k-points): 8 s on 16 vCPUs (AMD EPYC).", "Our DFT code, r²SCAN DFPT Γ-point phonons, permittivity and Born charges with their ground state (30 atoms, 24 k-points, further k-points of its own for the field's response): 66 s on 16 vCPUs (AMD EPYC).", "pydefect, finite-size charge corrections, 18 runs: 2 to 3 s each on 4 vCPUs, summing to 43 s.", "Its runs, timed or not, include those on the perfect crystal, and the semilocal search for the defect's structures."]}}